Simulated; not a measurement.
{"material": "Nb₂AlC on AlN(000-1)", "family": "contacts to nitride semiconductors", "design": {"semiconductor": "AlN", "face": "(000-1)", "contact": "Nb2AlC"}, "name": "Nb₂AlC on AlN(000-1)", "semiconductor": "AlN", "semiconductor_face": "(000-1)", "contact": "Nb2AlC", "contact_structure": "MAX phase", "contact_space_group": "P6_3/mmc", "spin": "none, so any magnetic order is left out", "terminating_element": null, "segregated_element": null, "method": "Periodic cells of alternating semiconductor and contact, each with two interfaces and its own orientation of the contact, which takes the strain. The learned potential PET-MAD chose each cell's endings and arrangement. Our DFT code then relaxed all but the semiconductor's middle in r²SCAN (PAW, 480 eV). A barrier joins r²SCAN's Fermi level to the bulk's HSE06 band edges through the electrostatic potential in that middle, with spin–orbit coupling in the valence edge. It is the named face's, and the interface energy is the mean of that face's and the opposite one's. The interface energy is against the bulk semiconductor and the strained contact, whose strain energy is the learned potential's, at the chemical potentials given, which are in the middle of any range that is left free, and against the pure element for any added atoms. That with no reservoir has each cell at the potentials that favour it least, of those that the two crystals allow. A relaxation has settled once its forces are under 0.12 eV/Å and the next step promises under 0.03 eV, or once they are under 0.35 eV/Å and two steps have gained under 0.03 eV.", "check_against_measurements": {"summary": "This method failed its comparison with measurements on such contacts. Against published electron barriers of 13 contacts on GaN and AlN, it was 1.16 eV off (root mean square), though studies of n-type and p-type layers differ by more than that among themselves. Within one study, the difference between two contacts was 1.00 eV off, which is worse than the 0.42 eV of predicting none. AlGaN₂, BN, most compounds and interface energies are unchecked. That comparison came before the search was made to favour stoichiometric faces, and a rerun of most of its cases was still worse than predicting none. The calculated gaps of GaN and AlN are 3.15 and 5.61 eV, against a measured 3.43 (Liu et al., MRS Proceedings) and 6.02 (Physical Review B 82, 075208, 2010). So these values are this method's, and aren't known to be a real contact's.", "properties": {}}, "notes": ["with one cell, the barrier is that of the arrangement found, and another search could give a different one", "on this polar face the barrier is rough, as the potential's slope in the semiconductor's middle is followed in a straight line to the face", "every interface is clean and at 0 K; the search lets the outer 3 to 4 Å of each crystal mix, which for a reactive metal can take up most or all of the contact, as that may be only 11 Å thick", "the search is short and can miss the lowest arrangement, and the barriers have no image lowering or band bending", "the k-mesh is shifted to leave out the zone's centre, so states at a band's very edge aren't sampled; a negative barrier means that the Fermi level lies in the band, and its size is rough", "VASP supplied the band edges' small steps from the k-mesh to the true extrema, and the spin–orbit shift", "in choosing the cells, any more or less N than a stoichiometric face has was priced at whichever end of the semiconductor's range of chemical potentials favours it least", "the search could add or remove outer atoms, so the element that meets the contact needn't be the one that usually ends this face"], "electron_barrier_eV": 2.86, "hole_barrier_eV": 2.75, "hse06_band_gap_eV": 5.61, "interface_energy_J_per_m2": 1.23, "interface_energy_with_no_reservoir_J_per_m2": 2.03, "values_are": "means over the cells", "cells_without_a_result": 0, "barrier_standard_error_eV": 0.27, "barrier_standard_error_is": "from the 0.27 eV by which such a contact's cells usually scatter", "chemical_potentials_against_the_elements_eV": {"Al": -0.83, "N": -2.43, "Nb": -0.42, "C": -0.83}, "cells": [{"contact_face": "(0001)", "contact_strains_percent": [0.0, 0.0], "area_angstrom2": 25.1, "formula": "C12Al36N27Nb24", "electron_barrier_eV": 2.86, "hole_barrier_eV": 2.75, "interface_energy_J_per_m2": 1.23, "rough_electron_barrier_at_the_opposite_face_eV": 2.14, "k_mesh": [6, 6, 1], "largest_force_eV_per_angstrom": 0.023, "relaxation_settled": true, "thickest_mixed_layer_angstrom": 0.0, "contact_atoms": 45, "contact_atoms_over_3.6_angstrom_from_the_semiconductors": 39, "structure_from_the_learned_potential": {"lattice_angstrom": [[4.659, 2.69, 0.0], [-4.659, 2.69, 0.0], [-3.115, -0.009, 48.184]], "species": ["Nb", "Nb", "Nb", "C", "C", "C", "Nb", "Nb", "Nb", "Al", "Al", "Al", "N", "N", "N", "Al", "Al", "Al", "N", "N", "N", "Al", "Al", "Al", "N", "N", "N", "Al", "Al", "Al", "N", "N", "N", "Al", "Al", "Al", "N", "N", "N", "Al", "Al", "Al", "N", "N", "N", "Al", "Al", "Al", "N", "N", "N", "Al", "Al", "Al", "N", "N", "N", "Al", "Al", "Al", "N", "N", "N", "Nb", "Nb", "Nb", "C", "C", "C", "Nb", "Nb", "Nb", "Al", "Al", "Al", "Nb", "Nb", "Nb", "C", "C", "C", "Nb", "Nb", "Nb", "Al", "Al", "Al", "Nb", "Nb", "Nb", "C", "C", "C", "Nb", "Nb", "Nb", "Al", "Al", "Al"], "cartesian_positions_angstrom": [[0.005, 0.003, -14.873], [1.558, 2.693, -14.873], [-1.548, 2.693, -14.873], [0.004, 1.796, -13.637], [1.557, 4.486, -13.637], [3.11, 1.796, -13.637], [1.558, 0.899, -12.372], [0.005, 3.589, -12.372], [-1.548, 0.899, -12.372], [0.001, 0.0, -10.207], [1.554, 2.69, -10.207], [-1.552, 2.69, -10.207], [1.553, 0.896, -9.668], [0.0, 3.586, -9.668], [3.106, 3.586, -9.668], [0.0, 3.586, -7.725], [1.554, 0.897, -7.725], [-1.552, 0.897, -7.725], [1.554, 2.689, -7.184], [0.001, -0.0, -7.184], [-1.552, 2.689, -7.184], [-1.552, 2.69, -5.254], [0.001, -0.0, -5.254], [1.554, 2.69, -5.254], [1.553, 0.896, -4.698], [-1.553, 0.896, -4.698], [0.0, 3.586, -4.698], [1.553, 0.897, -2.781], [-1.553, 0.897, -2.781], [0.0, 3.586, -2.781], [-1.553, 2.69, -2.193], [0.0, 0.0, -2.193], [1.553, 2.69, -2.193], [-1.553, 2.69, -0.294], [0.0, 0.0, -0.294], [1.553, 2.69, -0.294], [1.553, 0.897, 0.294], [-1.553, 0.897, 0.294], [0.0, 3.586, 0.294], [1.553, 0.897, 2.193], [-1.553, 0.897, 2.193], [0.0, 3.586, 2.193], [-1.553, 2.69, 2.781], [0.0, 0.0, 2.781], [1.553, 2.69, 2.781], [-1.552, 2.69, 4.674], [0.001, -0.0, 4.674], [1.554, 2.69, 4.674], [1.553, 0.896, 5.279], [-1.552, 0.896, 5.279], [0.0, 3.586, 5.279], [1.553, 0.896, 7.167], [-1.552, 0.897, 7.167], [0.001, 3.586, 7.167], [1.554, 2.689, 7.779], [0.0, -0.001, 7.779], [-1.552, 2.69, 7.779], [-4.657, 2.689, 9.661], [1.556, 2.689, 9.661], [-1.55, 2.689, 9.661], [0.003, 3.585, 10.256], [3.108, 3.586, 10.257], [-3.104, 3.585, 10.256], [-1.551, 0.896, 12.373], [0.002, 3.586, 12.373], [-3.104, 3.586, 12.373], [-3.106, 1.793, 13.62], [-0.0, 1.793, 13.62], [3.106, 1.793, 13.62], [-1.551, 2.69, 14.883], [1.554, 2.69, 14.883], [0.002, -0.0, 14.883], [-0.004, 3.586, 17.132], [1.549, 0.896, 17.132], [-1.557, 0.896, 17.132], [1.549, 2.69, 19.37], [-1.557, 2.69, 19.37], [-0.004, -0.0, 19.37], [-3.11, 1.793, 20.615], [3.102, 1.793, 20.615], [-0.004, 1.793, 20.615], [-0.003, 3.585, 21.856], [1.55, 0.895, 21.856], [-1.556, 0.895, 21.856], [1.549, 2.688, 24.098], [-1.557, 2.688, 24.098], [-0.004, -0.002, 24.098], [-0.001, 3.581, 26.339], [-3.107, 3.581, 26.339], [-1.554, 0.892, 26.339], [-3.108, 1.787, 27.583], [-1.555, 4.477, 27.583], [-0.002, 1.787, 27.583], [1.553, 2.684, 28.824], [-1.553, 2.684, 28.824], [-4.659, 2.684, 28.824], [-0.005, 3.58, 31.064], [1.548, 0.89, 31.064], [-1.558, 0.89, 31.064]]}, "structure_relaxed_in_r2scan": {"lattice_angstrom": [[4.659, 2.69, 0.0], [-4.659, 2.69, 0.0], [-3.107, -0.008, 48.318]], "species": ["Nb", "Nb", "Nb", "C", "C", "C", "Nb", "Nb", "Nb", "Al", "Al", "Al", "N", "N", "N", "Al", "Al", "Al", "N", "N", "N", "Al", "Al", "Al", "N", "N", "N", "Al", "Al", "Al", "N", "N", "N", "Al", "Al", "Al", "N", "N", "N", "Al", "Al", "Al", "N", "N", "N", "Al", "Al", "Al", "N", "N", "N", "Al", "Al", "Al", "N", "N", "N", "Al", "Al", "Al", "N", "N", "N", "Nb", "Nb", "Nb", "C", "C", "C", "Nb", "Nb", "Nb", "Al", "Al", "Al", "Nb", "Nb", "Nb", "C", "C", "C", "Nb", "Nb", "Nb", "Al", "Al", "Al", "Nb", "Nb", "Nb", "C", "C", "C", "Nb", "Nb", "Nb", "Al", "Al", "Al"], "cartesian_positions_angstrom": [[-0.0, -0.005, -15.072], [1.553, 2.685, -15.072], [-1.553, 2.685, -15.072], [-0.0, 1.793, -13.837], [1.553, 4.483, -13.837], [3.106, 1.793, -13.837], [1.552, 0.901, -12.597], [-0.0, 3.591, -12.597], [-1.553, 0.901, -12.597], [-0.0, 0.0, -10.271], [1.553, 2.69, -10.271], [-1.553, 2.69, -10.271], [1.553, 0.897, -9.659], [-0.0, 3.586, -9.659], [3.106, 3.586, -9.659], [-0.0, 3.586, -7.757], [1.553, 0.897, -7.757], [-1.553, 0.896, -7.757], [1.553, 2.69, -7.172], [-0.0, -0.0, -7.172], [-1.553, 2.69, -7.172], [-1.553, 2.69, -5.268], [-0.0, -0.0, -5.268], [1.553, 2.69, -5.268], [1.553, 0.897, -4.683], [-1.553, 0.896, -4.683], [-0.0, 3.586, -4.683], [1.553, 0.897, -2.781], [-1.553, 0.897, -2.781], [0.0, 3.586, -2.781], [-1.553, 2.69, -2.193], [0.0, 0.0, -2.193], [1.553, 2.69, -2.193], [-1.553, 2.69, -0.294], [0.0, 0.0, -0.294], [1.553, 2.69, -0.294], [1.553, 0.897, 0.294], [-1.553, 0.897, 0.294], [0.0, 3.586, 0.294], [1.553, 0.897, 2.193], [-1.553, 0.897, 2.193], [0.0, 3.586, 2.193], [-1.553, 2.69, 2.781], [0.0, 0.0, 2.781], [1.553, 2.69, 2.781], [-1.554, 2.69, 4.684], [0.0, -0.0, 4.684], [1.553, 2.69, 4.684], [1.552, 0.898, 5.269], [-1.552, 0.897, 5.269], [-0.0, 3.586, 5.269], [1.553, 0.897, 7.172], [-1.554, 0.897, 7.172], [-0.0, 3.588, 7.172], [1.552, 2.69, 7.756], [-0.001, 0.001, 7.756], [-1.552, 2.69, 7.756], [-4.659, 2.691, 9.661], [1.553, 2.692, 9.661], [-1.553, 2.691, 9.661], [-0.0, 3.588, 10.216], [3.106, 3.588, 10.216], [-3.106, 3.588, 10.216], [-1.553, 0.899, 12.342], [-0.0, 3.589, 12.342], [-3.106, 3.589, 12.342], [-3.106, 1.792, 13.552], [-0.0, 1.792, 13.552], [3.105, 1.792, 13.552], [-1.554, 2.683, 14.808], [1.552, 2.683, 14.808], [-0.001, -0.007, 14.808], [-0.001, 3.582, 17.066], [1.552, 0.892, 17.066], [-1.554, 0.892, 17.066], [1.552, 2.68, 19.298], [-1.554, 2.68, 19.298], [-0.001, -0.01, 19.298], [-3.107, 1.788, 20.544], [3.105, 1.788, 20.544], [-0.001, 1.788, 20.544], [-0.001, 3.586, 21.788], [1.552, 0.896, 21.788], [-1.554, 0.896, 21.788], [1.552, 2.686, 24.031], [-1.554, 2.686, 24.031], [-0.001, -0.003, 24.031], [-0.001, 3.585, 26.27], [-3.107, 3.585, 26.27], [-1.554, 0.895, 26.27], [-3.107, 1.788, 27.517], [-1.554, 4.478, 27.517], [-0.001, 1.788, 27.517], [1.552, 2.681, 28.765], [-1.554, 2.681, 28.765], [-4.66, 2.681, 28.765], [-0.001, 3.577, 31.005], [1.552, 0.888, 31.005], [-1.554, 0.888, 31.005]]}}], "notes_on_the_results": {"notes": ["the search could add or remove atoms at the chemical potentials given, as if from a reservoir, and the interface energy includes what that gained; had the two crystals been their only source, with pure elements left over, the same cells would give 2.03 J/m², or less if those elements reacted in turn"]}, "run_times": ["structure search with the learned potential PET-MAD, 2 runs (99 to 231 atoms): 642 to 1,316 s each on 16 vCPUs (AMD EPYC).", "r²SCAN relaxation in our DFT code (99 atoms): 339 s on 16 vCPUs (Intel Xeon).", "r²SCAN single point in our DFT code (99 atoms): 241 s on 16 vCPUs (AMD EPYC)."]}